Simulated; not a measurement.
{"formula": "Tl2Cu3PdF12", "space_group": "C2", "property": "refractive index and optical absorption", "method": {"name": "r²SCAN by independent particles, moved to HSE06's gap, without excitons, local fields, phonons or spin–orbit coupling", "program": "dft", "known_error": "We have no test on magnets, and in our tests on 54 other crystals with direct gaps over 1.2 eV, it missed the refractive index measured below the gap by 3% on average."}, "notes": ["The onsets share the error of HSE06's gap. In our tests on 44 magnetic insulators of 3d metals, HSE06 missed the measured gap, mostly an edge of absorption, by 0.7 eV on average, and was usually too wide.", "The remaining notes are on the crystal's structure and ground state.", "The crystal's structure is within 0.1 Å of space group C2/m.", "r²SCAN can choose the wrong magnetic order, or give one to a crystal that really has none."], "caution": "Some of these results are doubtful; see the notes after them.", "structure": {"cell": {"a": 12.134, "b": 7.099, "c": 7.702, "beta": 122.04}, "sites": [["Tl", "4c", 0.1439, 0, 0.3113], ["Cu", "2a", 0, 0.5011, 0], ["Cu", "4c", 0.2496, 0.2526, 0.0004], ["Pd", "2b", 0, 0.5018, 0.5], ["F", "4c", 0.0717, 0.5019, 0.3279], ["F", "4c", 0.1228, 0.6949, 0.0625], ["F", "4c", 0.1236, 0.3054, 0.0689], ["F", "4c", 0.1271, 0.3114, 0.6657], ["F", "4c", 0.1268, 0.6923, 0.665], ["F", "4c", 0.1849, 0.002, 0.9557]], "relaxed_in": "r²SCAN", "starting_structure": "a calculated one from the Alexandria database"}, "values": {"refractive_index_at_long_wavelengths": 1.81, "electronic_permittivity": 3.29, "refractive_index_at_589_nm": 1.92, "refractive_index_at_589_nm_by_polarisation": {"along b": 1.84, "at 6° from a": 1.86, "nearly perpendicular to the ab plane": 2.05}, "birefringence_at_long_wavelengths": 0.123, "birefringence_at_589_nm": 0.206, "abbe_number": 8.1, "onset_of_direct_absorption_at_1_per_μm_eV": 3.2, "onset_above_band_gap_eV": 0.07, "onset_of_direct_absorption_at_10_per_μm_eV": 3.26, "direct_absorption_at_589_nm_per_μm": 0, "efficiency_of_an_ideal_solar_cell_0.5_μm_thick_by_direct_absorption_percent": 2.8}, "ground_state": {"method": "r²SCAN", "program": "dft", "energy_above_hull_meV_per_atom": 22, "magnetic_order": "antiferromagnetic", "kind_of_order_is_decided_in_this_method": false}, "notes_on_the_results": {"notes": ["Every transition is moved up by 1.98 eV, which makes the least direct gap 3.14 eV, as in HSE06. That is also its band gap.", "The transition across r²SCAN's least direct gap is forbidden or nearly so: its Kane energy 2|p|²/m is under 0.01 eV. No transition at that point up to 3.0 eV higher has a mean Kane energy of 1 eV.", "The polarisations' onsets lie close together: their spread, from where one reaches 1 per μm to where all do, is 0.04 eV.", "Up to 10 eV, the mean ε₂, smoothed by 0.1 eV, has peaks of 5.6 at 3.4 eV, 2.6 at 4.3 eV, 2.4 at 6.9 eV and 3.3 at 8.4 eV.", "Sunlight (AM1.5G) offers 1.2 mA/cm² above the band gap of 3.14 eV, of which a film 500 nm thick on a mirror, with no reflection at its front, absorbs 1.1. With only the radiative loss of a perfect absorber with that gap, a film's efficiency would be 2.8%. That is as uncertain as the absorption near the edge.", "The shift exceeds the gap that it corrects, so the strength of the absorption near the edge is uncertain. Where that absorption is strong, the index is uncertain too, even at long wavelengths. In a magnet one shift for all transitions is crude, and those within an ion's own shell, which colour many such crystals, are missing. If p, d or f levels of Tl form a band edge, spin–orbit coupling mixes them, which can brighten a weak or forbidden transition, though not one that parity forbids.", "The remaining notes are on the crystal's structure and ground state.", "The crystal's relaxation began in space group R-3m with 18 atoms in the primitive cell, and didn't keep that symmetry.", "The magnetic order is undecided, since the lowest states are too close to rank with confidence.", "Without a U, the gap in r²SCAN of a compound with moments on an open d shell can be several times too narrow."]}, "run_times": {"this_property": ["HSE06 single point with band energies (36 atoms, 18 k-points, bands at 6 k-points, spin-polarised): 2.8 min on 32 vCPUs (Intel Xeon).", "r²SCAN single point with independent-particle optics (36 atoms, 72 k-points, 36-point k-mesh for the optics, 311 bands, k·p interpolation between the k-points, spin-polarised): 3.1 min on 16 vCPUs (Intel Xeon).", "r²SCAN single point with independent-particle optics (36 atoms, 72 k-points, 1 k-point for the optics, 57 empty bands, spin-polarised): 7.1 min on 16 vCPUs (Intel Xeon).", "Together these used 4.2 vCPU-hours."]}}